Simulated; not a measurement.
{"formula": "Cu3Sn", "space_group": "Cmcm", "property": "surface energy and work function", "of": {"face": "(1 3 0)", "termination": "half a plane of Cu2Sn2, with Cu3Sn at 0.50 Å, 4 Cu at 1.02 Å and Cu2Sn2 at 1.54 Å beneath it as cut"}, "method": {"name": "r²SCAN on a slab", "program": "dft", "known_error": "In our r²SCAN tests, work functions were 0.2 eV too low on average and up to 0.7 (37 faces of 16 crystals), and five elements' mean surface energies within 21% of measurement; compounds' are untested."}, "notes": ["The surface stress is rough: in our test on one face of a metal, it went from 0.8 to 1.9 N/m with the mesh and the thickness.", "The cut leaves half of one plane on each side, and a face that ends in a whole plane can have very different values.", "The cut breaks 29.6 Cu–Sn (2.70 to 2.78 Å) and 25.9 Cu–Cu (2.57 to 3.00 Å) bonds per nm², for the two new faces together.", "The slab is bare and stoichiometric. A learned potential (PET-OMat) chose its cut and starting positions, from which r²SCAN relaxed it. A reconstruction may have been missed, and no other thickness was tried.", "The values leave out spin–orbit coupling.", "The remaining notes are on the crystal's structure and ground state.", "r²SCAN puts grey tin, the reference for Sn, about 0.1 eV per atom too far below white tin, the metal (against the real difference in Mehl et al., arXiv:2010.07168). So a metal's formation energy can be about 0.1 eV too high for each Sn atom, as our fit to measured intermetallics also finds, with a wide scatter. That changes its energy above the hull only where elemental Sn is a competing phase."], "values": {"surface_energy_J_per_m2": 1.02, "work_function_eV": 4.52, "tensile_surface_stress_averaged_over_directions_N_per_m": 1.4, "outer_atoms_move_out_from_slab_middle_A": {"Cu": -0.3, "Sn": 0.0}}, "structure": {"cell": {"a": 5.496, "b": 47.866, "c": 4.269}, "sites": [["Cu", "4c", 0, 0.0301, 0.25], ["Cu", "4c", 0, 0.1291, 0.25], ["Cu", "4c", 0, 0.2295, 0.25], ["Cu", "4c", 0, 0.3298, 0.25], ["Cu", "4c", 0, 0.4306, 0.25], ["Cu", "8g", 0.2366, 0.9843, 0.25], ["Cu", "8g", 0.2429, 0.5843, 0.25], ["Cu", "8g", 0.2451, 0.6845, 0.25], ["Cu", "8g", 0.2464, 0.7846, 0.25], ["Cu", "8g", 0.2486, 0.8845, 0.25], ["Sn", "4c", 0, 0.534, 0.25], ["Sn", "4c", 0, 0.6345, 0.25], ["Sn", "4c", 0, 0.7346, 0.25], ["Sn", "4c", 0, 0.8344, 0.25], ["Sn", "4c", 0, 0.9335, 0.25]], "relaxed_in": "r²SCAN", "starting_structure": "a measured one from the Crystallography Open Database", "slab": {"atoms": 80, "thickness_A": 10.4, "surface_cell": {"a": 4.27, "b": 25.31, "gamma": 90.0}}}, "ground_state": {"method": "r²SCAN", "program": "dft", "energy_above_hull_meV_per_atom": 31, "magnetic_order": "none"}, "notes_on_the_results": {"notes": ["Another cut of this face gives 1.05 J/m², as the mean of its two sides."]}, "run_times": {"this_property": ["The learned potential PET-OMat, first guess at the structure, which DFT may not use (40 atoms): 8 s on 4 vCPUs (AMD EPYC).", "The learned potential PET-OMat, screening and relaxations of candidate slabs, 3 runs (at most 112 atoms): from 98 s to 3.0 min (both of those: 1 face) on 16 vCPUs, summing to 6.7 min.", "r²SCAN relaxation in a fixed cell, 5 runs (cell with vacuum): from 4.0 min (40 atoms, 63 k-points, 4 steps) to 1.9 h (80 atoms, 18 k-points, 4 steps) on 16 vCPUs, summing to 4.5 h.", "r²SCAN single point, 8 runs: from 1.8 min (40 atoms, 130 k-points, cell with vacuum) to 42 min (80 atoms, 39 k-points, cell with vacuum) on 16 vCPUs, summing to 2.3 h.", "Together these used 110 vCPU-hours.", "These runs were for 5 cuts of its faces together."]}}